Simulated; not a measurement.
{"formula": "SrB6", "space_group": "Pm-3m", "property": "relaxed structure and ground state", "method": {"name": "BLYP", "program": "dft", "in_general": "The crystal is relaxed with density functional theory in a plane-wave PAW code, using BLYP, a GGA functional, with spin. DFT starts from a learned potential's guess (PET-MAD or PET-OMat) where that lies near the starting structure, and from the starting structure too where the guess goes far. A few collinear magnetic orders are tried wherever a moment survives, and the relaxation keeps the starting symmetry unless such an order lowers it. All this is at 0 K, for perfectly ordered crystals, without zero-point energy, spin–orbit coupling, a Hubbard U or long-range dispersion forces."}, "values": {"volume_Å3_per_atom": 10.74, "density_g_per_cm3": 3.37, "formation_energy_eV_per_atom": -0.507, "band_gap_eV": 0.08, "least_direct_gap_eV": 0.08, "magnetic_order": "none"}, "structure": {"cell": {"a": 4.221}, "sites": [["Sr", "1a", 0, 0, 0], ["B", "6f", 0.2036, 0.5, 0.5]], "relaxed_in": "BLYP", "starting_structure": "a measured one from the Crystallography Open Database", "before_relaxation": {"space_group": "Pm-3m", "cell": {"a": 4.19}, "sites": [["Sr", "1a", 0, 0, 0], ["B", "6f", 0.207, 0.5, 0.5]]}}, "measured": ["Measured at an unlisted temperature: a = 4.190 Å (Wyckoff, The Structure of Crystals, supplement to the second edition, 1935; COD 5910016). Cells that old were often given in kX units, and so may be 0.2% too short. The relaxed volume is 2.2% larger. In the measured cell, the relaxed fractional coordinates put every atom within 0.02 Å of its measured place."], "notes_on_the_results": {"notes": ["Relaxed SrB₆: space group Pm-3m, 7 atoms in the primitive cell, 10.74 Å³ per atom, 3.37 g/cm³", "Neighbours: Sr has 24 B at 3.11 Å. B has 5 B (1 at 1.72 and 4 at 1.77 Å) and 4 Sr at 3.11 Å.", "Formation energy: −0.507 eV per atom, from fcc Sr (space group Fm-3m) and α-rhombohedral B (space group R-3m).", "Magnetism: no moments survive from a start with parallel spins.", "Band gap (BLYP): 0.08 eV, direct, at X."]}, "run_times": {"this_calculation": ["The learned potential PET-MAD, first guess at the structure, which DFT may not use (7 atoms): 11 s on 4 vCPUs (Intel Xeon).", "BLYP single point, 4 runs (7 atoms): from 2 s (256 k-points, light settings) to 3 s (256 k-points, spin-polarised, light settings) on 4 vCPUs (AMD EPYC), summing to 11 s.", "BLYP relaxation (7 atoms, 500 k-points, 6 steps): 3 s on 4 vCPUs (AMD EPYC).", "BLYP single point with band energies, 3 runs (7 atoms, 500 k-points): from 2 s (bands at 3 k-points) to 3 s (bands at 11 k-points) on 4 vCPUs (AMD EPYC), summing to 8 s.", "Together these used 2.2 vCPU-minutes."]}}